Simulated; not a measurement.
{"step": "TiCpCl3* + SiI3* → TiCpCl2* + SiClI3*", "abbreviations": {"Cp": "cyclopentadienyl, C5H5"}, "face": "C49-TiSi₂(021)", "about": "Part of a network of reactions for the thermal atomic layer deposition of TiSi2 on itself. The slab was cut from the crystal at rev-vdW-DF2's lattice (a = 3.537, b = 13.585, c = 3.572 Å), and is 8.6 Å thick, with its lowest 56% of atoms held and Si outermost. In rev-vdW-DF2 it had the lowest surface energy, by only 0.1%, of 34 endings of 9 low-index faces that aren't polar, each in its smallest cell, at chemical potentials midway between those of the film's equilibria with its two neighbouring solids. In rev-vdW-DF2's tests of this slab with Cl, CO and an adatom, a finer k-mesh than the energies' moved an energy of adsorption by up to 0.010 eV (0.7%), a wider cell (where the site was the same) by 0.01 eV (0.8%), and more held layers by 0.04 eV (3.3%), where the percentages are of those energies' mean size. By rev-vdW-DF2's static energies this ending would take up more Si even at the film's Si-poor limit, so a lone fragment here binds to a face that would probably be partly covered. The solid TiSi2 of a cycle's reactions is the usual form, against which this one's static energy is -0.015 eV an atom in rev-vdW-DF2. The film is taken to be this form of the crystal, though it may grow in another, or be amorphous.", "method": "Plane-wave PAW DFT in our DFT code. rev-vdW-DF2 made the structures and vibrations, from starts that learned potentials proposed, and r²SCAN+rVV10, optB88-vdW and RPBE are single points on those structures. optB88-vdW is close kin to rev-vdW-DF2, so their agreement shows little, and RPBE has no dispersion, so it binds large fragments too weakly. A star marks what is adsorbed. Each fragment is alone in its cell on a clean face, where a film that grows is crowded and rough. Energies are electronic, with no zero-point energy unless they say so. The slab is Ti42Si84, with its lowest 70 atoms held, in a cell of 1.90 nm² by 27.5 Å, with a dipole correction. Its k-mesh is 2×2 shifted for structures and 2×2 shifted for energies, which are extrapolated from a Gaussian smearing of 0.2 eV. Each energy had a search for lower electronic states. rev-vdW-DF2's also tested for a magnet, and the other methods have spin only where it found one. Wavenumbers are with the slab held still, so by the reduced mass the stretch of a bond to one of its atoms is too low, by up to about half where that atom is much the lighter. Reactants and products are each at their lowest found, and apart, from runs that aren't among those timed here. For a metal complex that any cycle doses, a whole silane, H2, O2, O3 and N2O, that is only among the forms in which it lands from the gas. Atoms count as bonded within 1.22 times the sum of their covalent radii plus 0.1 Å, and hollows of different stacking aren't told apart.", "search": "The learned potential PET-MAD began 36 scans and 80 guesses with the bonds half made, and refined the lowest, which it also tried at 24 other places. Another learned potential climbed from 32 copies of the lowest tops. DFT tried 1 of the lowest paths, and a lower one may exist. Moves between sites and conformers are taken to be faster than the step. One calculator jumped between all these structures, which is the likely cause of any warning on its trajectory's energy.", "known_errors": ["Against 15 barriers of small molecules on Ru, Rh, Ir and NiAl, derived from measurements (three are those of functionals that match molecular beams, one of them RPBE), the mean absolute error was 0.41 eV (46% of the mean size) in rev-vdW-DF2, 0.50 (55%) in r²SCAN+rVV10, 0.35 (39%) in optB88-vdW and 0.16 (18%) in RPBE. On average rev-vdW-DF2 put the 7 from the gas 0.56 eV (77%) too low, the 5 splittings on the surface 0.29 eV (31%) too low and the 3 recombinations 0.28 eV (22%) too high. In rev-vdW-DF2, 29 differences between them of over 0.2 eV (0.87 on average) were 58% off, and 86% had the right sign. So rev-vdW-DF2 missed our pass mark (0.2 eV and 25%, with differences under 50% off and 85% right in sign). RPBE met it. Trends between faces are barely tested. No measured case had a halogen, a precursor or a large ligand, or was on Mo or a silicide.", "In all 26 whole reactions that were checked against tabulated enthalpies (of metal halides, carbonyls and RuO₄), all four methods put the way from the gaseous precursor to the film too far uphill, by a mean 1.6 to 1.9 eV a molecule (47% to 57% of the mean size). Their spread doesn't show this error, and how it's shared among the steps is unknown.", "A random 162 steps were searched again on PET-MAD alone, about three times as hard and from another seed. In rev-vdW-DF2 its top was over 0.1 eV lower (about 14% of a typical barrier) in 24, and that much higher in 11. Only 10 of the lower ones were converged saddles that lead to the products, and those were at most 0.5 eV lower.", "As a test of the program alone, VASP made r²SCAN+rVV10 single points on the same structures for 1099 steps of smaller fragments without spin. Its barriers differed from our DFT code's by a mean 0.004 eV (0.6% of their mean size), and by at most 0.03."], "outcome": "On the lowest proposed path DFT couldn't converge this step's saddle, so the barrier is only an estimate, which may be too high or too low. The top is no stationary point: DFT relaxed it with its reacting coordinates held where PET-MAD's path was highest, and with springs on any other bond within the adsorbate that was about to part. ", "in_rev-vdW-DF2": {"apart": {"TiCpCl3*": "Cl to 1 Si and 1 Ti (×2)", "SiI3*": "I to 1 Si and 1 Ti; Si to 1 Si and 1 Ti; I to 1 Si and 2 Ti", "TiCpCl2*": "Ti to 2 Si and 2 Ti; Cl to 2 Ti (×2)", "SiClI3*": "no bond to the slab"}, "at_the_top": {"bonds_to_the_slab_Å": {"Ti1–Si(s)": [2.56], "Ti1–Ti(s)": [3.17, 3.4], "Cl12–Ti(s)": [2.6], "Cl13–Si(s)": [2.31], "Cl14–Si(s)": [2.18], "Si16–Si(s)": [2.36], "I17–Si(s)": [2.68], "I17–Ti(s)": [2.98]}, "own_bonds_Å": {"Ti1–C2": 2.36, "Ti1–C4": 2.39, "C2–C4": 1.42, "Ti1–C6": 2.38, "C4–C6": 1.42, "Ti1–C8": 2.33, "C6–C8": 1.42, "Ti1–C10": 2.32, "C2–C10": 1.42, "C8–C10": 1.42, "Ti1–Cl12": 2.32, "Ti1–Cl13": 2.51, "I15–Si16": 2.5, "Si16–I17": 2.78, "Si16–I18": 2.5}, "bader_charge_e": -1.33, "bader_charges_e": {"Ti1": 1.46, "C2": -0.13, "C4": -0.12, "C6": -0.14, "C8": -0.16, "C10": -0.15, "Cl12": -0.63, "Cl13": -0.68, "Cl14": -0.74, "I15": -0.4, "Si16": 0.75, "I17": -0.33, "I18": -0.4}, "work_function_eV": {"clean": 4.95, "with_it": 4.42}, "d_band_centre_of_the_bonded_atoms_when_clean_eV": 1.02, "largest_move_of_a_slab_atom_Å": 0.43, "wavenumbers_cm-1": "24i 17 26 39 45 50 56 60 62 68 71 78 84 92 98 103 132 147 172 180 211 214 231 257 274 316 329 334 345 385 590 593 789 805 820 826 829 884 905 1001 1008 1050 1055 1122 1247 1353 1361 1422 1424 3124 3133 3143 3145 3159"}}, "notes": ["TiCpCl3* is taken as it lands from the gas, with no full bond from its Ti to the slab. A form with one may be much lower, and may be the one in which it lands on another face.", "SiClI3* is taken as it lands from the gas, with no full bond from its Si to the slab. A form with one may be much lower, and may be the one in which it lands on another face.", "Whatever has over nine atoms other than H is in a wider cell than the rest. Each energy is taken against its own cell's clean slab.", "Past the top further bonds part, to give TiCpCl2* + SiClI2* + I*, so the path doesn't end at the equation's products, and any backward rate follows only from detailed balance."], "doubts": ["Some of these results are doubtful; see the notes after them."], "notes_on_the_results": {"doubts": ["SiI3* moves an atom of the slab by 1.19 Å, so it doesn't simply lie on the face as that was cut.", "TiCpCl2* moves an atom of the slab by 1.26 Å, so it doesn't simply lie on the face as that was cut."]}, "run_times": ["a search for a fragment's poses with the learned potential PET-MAD (140 atoms): 1,338 s on 16 vCPUs (AMD EPYC).", "a search for a step's saddles with the learned potential PET-MAD (144 atoms): 9,814 s on 16 vCPUs (Intel Xeon).", "rev-vdW-DF2 search for a saddle and its ends in our DFT code, with the learned potential PET-MAD choosing the steps (144 atoms): 11,748 s on 16 vCPUs (Intel Xeon).", "rev-vdW-DF2 relaxation of a slab in our DFT code (126 atoms): 64 s on 16 vCPUs (AMD EPYC).", "rev-vdW-DF2 single point on a slab in our DFT code, with a search for lower electronic states, 3 runs (126 to 144 atoms): 142 to 450 s each on 16 vCPUs (AMD EPYC, Intel Xeon).", "r²SCAN+rVV10 single point on a slab in our DFT code, with a search for lower electronic states, 2 runs (126 to 144 atoms): 240 to 318 s each on 16 vCPUs (AMD EPYC, Intel Xeon).", "optB88-vdW single point on a slab in our DFT code, with a search for lower electronic states, 2 runs (126 to 144 atoms): 77 to 140 s each on 16 vCPUs (AMD EPYC, Intel Xeon).", "RPBE single point on a slab in our DFT code, with a search for lower electronic states, 2 runs (126 to 144 atoms): 38 to 67 s each on 16 vCPUs (AMD EPYC, Intel Xeon).", "searches for saddles and their ends with a learned potential, and not DFT (144 atoms): 29 s on one shared H100.", "rev-vdW-DF2 force constants of an adsorbate by finite differences in our DFT code, 3 runs (144 atoms): 1,737 to 3,691 s each on 16 vCPUs (AMD EPYC, Intel Xeon)."]}